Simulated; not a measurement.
{"formula": "CaZnSi", "space_group": "P6_3/mmc", "property": "plasma frequency and Fermi velocity", "method": {"name": "r²SCAN", "program": "The DFT code and BoltzTraP2 26.3.1", "known_error": "In our tests on 28 metals, its plasma frequencies missed the measured ones by 13% in the median and were mostly too high, most of all in the magnets Fe and FeSn, at 1.7 and 2.6 times the measured."}, "notes": ["BoltzTraP2 interpolated the bands from 864 irreducible k-points. The sums over the Fermi surface are at 300 K, without spin–orbit coupling. The plasma frequency is Drude's, unscreened. All electrons are taken to have one mean free path λ, which isn't calculated. Correlations that make electrons heavier are left out."], "caution": "The crystal's structure or ground state is in some doubt; see the notes after the results.", "values": {"plasma_frequency_eV": 1.54, "rms_fermi_velocity_1e5_m_per_s": 3.61, "resistivity_times_mean_free_path_1e-16_ohm_m2": 92.3, "lowest_plasma_frequency_eV": 1.22, "highest_plasma_frequency_eV": 1.67, "resistivity_times_mean_free_path_along_best_axis_1e-16_ohm_m2": 91.5, "resistivity_times_mean_free_path_along_worst_axis_1e-16_ohm_m2": 94.0}, "structure": {"cell": {"a": 4.195, "c": 8.285}, "sites": [["Ca", "2a", 0, 0, 0], ["Zn", "2c", "1/3", "2/3", 0.25], ["Si", "2d", "1/3", "2/3", 0.75]], "relaxed_in": "r²SCAN", "starting_structure": "a calculated one from the Open Quantum Materials Database"}, "ground_state": {"method": "r²SCAN", "program": "dft", "energy_above_hull_meV_per_atom": 0, "magnetic_order": "none"}, "notes_on_the_results": {"notes": ["The plasma frequency is 1.67 eV in the ab plane and 1.22 along c, with a root mean square of 1.54. On their own k-mesh, these sums have 0.15 states per eV and atom at the Fermi level.", "The resistivity times λ is 91.5 × 10⁻¹⁶ Ω m² in the ab plane and 94.0 along c, with a harmonic mean of 92.3.", "The remaining notes are on the crystal's structure and ground state.", "The crystal's relaxation began in space group P6_3mc with 6 atoms in the primitive cell, and ended within 0.03 Å of the higher symmetry of space group P6_3/mmc.", "Learned potentials relaxed some other structures of this formula and put them higher, and DFT didn't calculate them, so one may still be lower."]}, "run_times": {"this_property": ["r²SCAN single point with band energies, 2 runs (6 atoms, 500 k-points): 9 s (bands at 150 k-points) and 10 s (bands at 64 k-points) on 4 vCPUs (AMD EPYC).", "r²SCAN single point with band energies, 5 runs (6 atoms, 500 k-points): from 5 s (bands at 312 k-points) to 13 s (bands at 864 k-points) on 16 vCPUs, summing to 39 s.", "BoltzTraP2, band interpolation and Boltzmann transport, 4 runs (6 atoms, 6 bands): from 5 s (312 irreducible k-points) to 9 s (864 irreducible k-points) on 4 vCPUs (AMD EPYC), summing to 27 s.", "Together these used 13 vCPU-minutes."]}}